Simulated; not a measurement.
{"formula": "KAuPaTe4", "space_group": "P2_1/m", "property": "plasma frequency and Fermi velocity", "method": {"name": "r²SCAN+rVV10", "program": "The DFT code and BoltzTraP2 26.3.1", "known_error": "In our tests on 28 metals, its plasma frequencies missed the measured ones by 13% in the median and were mostly too high, most of all in the magnets Fe and FeSn, at 1.7 and 2.6 times the measured."}, "notes": ["BoltzTraP2 interpolated the bands from 1020 irreducible k-points. The sums over the Fermi surface are at 300 K, without spin–orbit coupling. The plasma frequency is Drude's, unscreened. All electrons are taken to have one mean free path λ, which isn't calculated. Correlations that make electrons heavier are left out.", "In reality an actinide's 5f bands are much changed by spin–orbit coupling and by correlation, which are left out, so these figures are only a rough guide wherever those bands reach the Fermi level.", "The remaining notes are on the crystal's structure and ground state.", "Few compounds of Pa have been made, so a missing competing phase is likelier than usual.", "DFT can miss strong correlation in the 5f bands of protactinium, so the real states at the Fermi level may be quite different."], "caution": "Some of these results are doubtful; see the notes after them.", "structure": {"cell": {"a": 7.613, "b": 6.279, "c": 9.843, "beta": 111.96}, "sites": [["K", "2e", 0.2038, 0.25, 0.0561], ["Au", "2e", 0.7291, 0.25, 0.6946], ["Pa", "2e", 0.2794, 0.25, 0.5652], ["Te", "2e", 0.5539, 0.25, 0.8793], ["Te", "2e", 0.5608, 0.25, 0.3994], ["Te", "4f", 0.0364, 0.5086, 0.7063]], "relaxed_in": "r²SCAN+rVV10", "starting_structure": "a calculated one from the Alexandria database"}, "values": {"plasma_frequency_eV": 1.89, "rms_fermi_velocity_1e5_m_per_s": 4.53, "resistivity_times_mean_free_path_1e-16_ohm_m2": 66.9, "lowest_plasma_frequency_eV": 0.07, "highest_plasma_frequency_eV": 3.26, "resistivity_times_mean_free_path_along_best_axis_1e-16_ohm_m2": 22.6, "resistivity_times_mean_free_path_along_worst_axis_1e-16_ohm_m2": null}, "ground_state": {"method": "r²SCAN+rVV10", "program": "dft", "energy_above_hull_meV_per_atom": 39, "magnetic_order": "none"}, "notes_on_the_results": {"notes": ["The plasma frequency is 3.26 eV along b, 0.30 along a and 0.07 normal to the ab plane, with a root mean square of 1.89. On their own k-mesh, these sums have 0.21 states per eV and atom at the Fermi level.", "The resistivity times λ is 22.6 × 10⁻¹⁶ Ω m² along b, 1900 along a and 34000 normal to the ab plane, with a harmonic mean of 66.9. A product of over 999 isn't given as a value, since it is only rough, and the k-mesh's noise can make it far too low.", "A plasma frequency under 0.2 eV may be mostly the k-mesh's noise.", "Its free electrons move almost only along one direction. Such a metal often opens a gap by a Peierls distortion, which needs a larger cell or less symmetry than the relaxation allows.", "The remaining notes are on the crystal's structure and ground state.", "Spin–orbit coupling takes the ground state's density of states at the Fermi level from 0.22 to 0.38 per eV per atom."]}, "run_times": {"this_property": ["r²SCAN+rVV10 single point with band energies, 7 runs (14 atoms, 120 k-points): from 25 s (bands at 63 k-points) to 4.4 min (bands at 1,020 k-points) on 16 vCPUs (Intel Xeon), summing to 9.9 min.", "BoltzTraP2, band interpolation and Boltzmann transport, 4 runs (14 atoms, 8 bands): from 3 s (63 irreducible k-points) to 5 s (1,020 irreducible k-points) on 4 vCPUs (AMD EPYC), summing to 14 s.", "Together these used 2.7 vCPU-hours."]}}